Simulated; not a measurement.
{"formula": "Cs3Nb2Cl9", "space_group": "P6_3/mmc", "property": "surface energy and band edges", "of": {"face": "(0 0 0 1)", "termination": "Cs, with 3 Cl at 0.33 Å beneath it as cut"}, "method": {"name": "r²SCAN+rVV10 on a slab, with HSE06 for the band edges that are marked so", "program": "dft", "known_error": "Magnets with a gap are untested, and on ten faces of other crystals ionisation energies were on average 0.8 eV too low in r²SCAN and 0.4 eV off in HSE06, and up to 1.7 and 1.1 too low."}, "notes": ["The slab was started in the crystal's magnetic order, and no other was tried at the face.", "The moments are sizes, for each element's outermost atoms, however deep those lie. Each is within a sphere whose radius is about 0.4 of its atom's shortest bond, so a change in that bond at the face changes the value by that alone.", "The cut breaks 12.8 Cs–Cl (3.56 Å) bonds per nm², for the two new faces together.", "The slab's atoms weren't shaken in DFT, so any distortion that orders the orbitals at the face may have been missed. In our tests with a U on six faces whose ions have a choice of orbitals, shaking lowered two surface energies, by 12 and 23%.", "The slab is bare and stoichiometric. A learned potential (PET-OMat) chose its cut and starting positions, from which r²SCAN+rVV10 relaxed it, with its middle held. A reconstruction may have been missed.", "The remaining notes are on the crystal's structure and ground state.", "Without a U, the gap in r²SCAN+rVV10 of a compound with moments on an open d shell can be several times too narrow.", "r²SCAN+rVV10 can choose the wrong magnetic order, or give one to a crystal that really has none."], "values": {"surface_energy_J_per_m2": 0.18, "ionisation_energy_eV": 4.23, "electron_affinity_eV": 3.44, "ionisation_energy_hse06_eV": 4.58, "electron_affinity_hse06_eV": 3.29, "gap_at_face_eV": 0.79, "tensile_surface_stress_averaged_over_directions_N_per_m": 0.1, "outer_atoms_move_out_from_slab_middle_A": {"Cs": -0.09}, "moment_within_spheres_of_topmost_atoms_μB": {"Nb": 0.54}, "their_moment_within_spheres_in_the_crystal_μB": {"Nb": 0.55}}, "structure": {"cell": {"a": 7.352, "c": 17.286}, "sites": [["Cs", "2b", 0, 0, 0.25], ["Cs", "4f", "1/3", "2/3", 0.0753], ["Nb", "4f", "1/3", "2/3", 0.6736], ["Cl", "6h", 0.4959, 0.9918, 0.25], ["Cl", "12k", 0.1747, 0.3494, 0.5943]], "relaxed_in": "r²SCAN+rVV10", "starting_structure": "a calculated one from the Materials Cloud three-dimensional crystals database, as copied in the data set Massive Atomic Diversity", "slab": {"atoms": 112, "thickness_A": 34.6, "surface_cell": {"a": 7.35, "b": 12.73, "gamma": 90.0}}}, "ground_state": {"method": "r²SCAN+rVV10", "program": "dft", "energy_above_hull_meV_per_atom": 0, "magnetic_order": "antiferromagnetic"}, "run_times": {"this_property": ["The learned potential PET-OMat, first guess at the structure, which DFT may not use (56 atoms): 11 s on 4 vCPUs (AMD EPYC).", "The learned potential PET-OMat, screening and relaxations of candidate slabs, 5 runs: from 13 s (at most 96 atoms) to 11 min (at most 200 atoms, 7 faces) on 16 vCPUs (AMD EPYC), summing to 18 min.", "r²SCAN+rVV10 relaxation in a fixed cell, 5 runs (spin-polarised, cell with vacuum): from 61 s (56 atoms, 6 k-points, 5 steps) to 3.4 min (112 atoms, 4 k-points, 5 steps) on 16 vCPUs (AMD EPYC), summing to 10 min.", "r²SCAN+rVV10 relaxation in a fixed cell (168 atoms, 4 k-points, spin-polarised, cell with vacuum, 6 steps): 4.5 min on 32 vCPUs (AMD EPYC).", "r²SCAN+rVV10 single point, 12 runs (spin-polarised): from 25 s (56 atoms, 6 k-points, cell with vacuum) to 7.0 min (168 atoms, 4 k-points, cell with vacuum) on 16 vCPUs (AMD EPYC), summing to 23 min.", "r²SCAN+rVV10 single point with band energies, 5 runs (spin-polarised): from 18 s (56 atoms, 6 k-points, bands at 1 k-point) to 13 min (168 atoms, 4 k-points, bands at 10 k-points, cell with vacuum) on 16 vCPUs (AMD EPYC), summing to 25 min.", "HSE06 single point with band energies (56 atoms, 4 k-points, bands at 3 k-points, spin-polarised): 77 s on 32 vCPUs (AMD EPYC).", "HSE06 single point (56 atoms, 3 k-points, spin-polarised, cell with vacuum): 11 min on 32 vCPUs (AMD EPYC).", "HSE06 single point (56 atoms, 6 k-points, spin-polarised, cell with vacuum): 28 min on 16 vCPUs (AMD EPYC).", "HSE06 single point, out of memory (112 atoms, 2 k-points, spin-polarised, cell with vacuum): 16 s on 16 vCPUs (AMD EPYC).", "Together these used 37 vCPU-hours.", "These runs were for 3 cuts of its faces together."]}}